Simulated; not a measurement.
{"material": "amorphous Hf₇₁Mg₁₆Ti₁₃ oxide", "family": "amorphous high-κ oxides", "design": {"base": "Hf", "second": "Mg", "second_percent": 16, "third": "Ti", "third_percent": 13, "fourth": null, "fourth_percent": 0, "nitrogen": 0}, "nominal_atomic_percent": {"Hf": 25.0, "Mg": 5.63, "O": 64.79, "Ti": 4.58}, "method": "One cell of this glass, which learned potentials quenched from the melt and DFT then relaxed. One cell's values scatter about the glass's. Springs kept the hot anions from pairing. So fast a quench leaves more disorder than a real glass has, and the composition may really crystallise or unmix. VASP then calculated the cells in r²SCAN+rVV10 at one k-point, without spin. A cell counts as relaxed if no force is over 0.15 eV/Å. A learned potential proposes how the ions follow a strain or a field, and directions in which it slides are pinned. That can leave one cell's modulus a fifth too high. The moduli are Voigt's averages, an upper bound. Neighbours are counted within 1.32 times the cation's usual distance to its three nearest anions, and their means are over the cations. The mean bond length averages each kind of bond's median. The formation energy is from the elements' crystals and molecules, whose runs had their own cutoff and k-meshes, with no correction. The electrons' responses are plain r²SCAN's. The spectrum is of independent electrons on a finer mesh, with the empty bands raised by HSE06's shift. Tauc's line is fitted where α is 30,000 to 200,000 per cm, and no gap is given where it ends well below the cells' lowest transitions. The index is at 633 nm, from ε∞ in a finite field, with that spectrum's dispersion.", "check_against_measurements": {"summary": "Against measurements on dense films and bulk glasses of oxides and oxynitrides, this method's mean error, and its root-mean-square error in a change, were: density 1% low and 5% (45 cases); Young's modulus 18% low and 21% (29 cases); index 1% high and 3% (34 cases); dielectric constant κ 3% low and 37% (76 cases); Tauc gap 13% low and 23% (31 cases, and 1 with no value). Over amorphous materials of all sorts, they were 1% high and 2% for 50 bond lengths, and 1% high and 13% for 53 coordination numbers. No formation energy or thermal conductivity was compared.", "properties": {"density": {"bar": "met", "least_change_taken_as_resolved": "12%"}, "Young's modulus": {"bar": "missed, with an error in a change of 21% (23% among films), against a bar of 11% and 64% for predicting no change", "least_change_taken_as_resolved": "26%"}, "refractive index": {"bar": "missed, with an error in a change of 4.1% among films, against a bar of 3.5% and 19% for predicting no change", "least_change_taken_as_resolved": "7%"}, "dielectric constant κ": {"bar": "missed, with an error in a change of 37% (45% among films), against a bar of 15% and 90% for predicting no change", "least_change_taken_as_resolved": "57%"}, "Tauc gap": {"bar": "missed, with an error in a change of 23%, against a bar of 9% and 39% for predicting no change", "least_change_taken_as_resolved": "26%"}, "mean bond length": {"bar": "missed, with an error in a change of 2.7% among films, against a bar of 2% and 22% for predicting no change", "least_change_taken_as_resolved": "4%"}, "mean coordination number": {"bar": "missed, with an error in a change of 13% (15% among films), against a bar of 10% and 69% for predicting no change", "least_change_taken_as_resolved": "17%"}}}, "atoms_in_the_cell": {"Hf": 25, "Mg": 6, "O": 64, "Ti": 4}, "density_g_per_cm3": 8.141, "youngs_modulus_gpa": 134.806, "mean_coordination": 6.114, "mean_bond_length_angstrom": 2.089, "formation_energy_ev_per_atom": -3.591, "static_dielectric_constant": 20.148, "refractive_index": 2.068, "tauc_gap_ev": 4.924, "bulk_modulus_gpa": 130.699, "shear_modulus_gpa": 50.752, "electronic_dielectric_constant": 4.148, "hse06_gap_between_levels_at_gamma_ev": 4.808, "failures": [], "structure_from_the_learned_potential": {"cubic_cell_side_angstrom": 10.59, "positions_angstrom": {"Hf": [[8.558, 2.396, 9.97], [9.528, 8.994, 3.911], [1.897, 8.593, 6.415], [0.153, 1.913, 7.218], [5.201, 3.848, 4.623], [4.88, 1.167, 2.888], [7.189, 3.121, 7.251], [7.356, 6.588, 2.36], [2.002, 7.694, 9.415], [1.976, 5.182, 6.16], [9.48, 7.502, 7.142], [2.304, 3.699, 3.211], [4.04, 10.329, 9.3], [1.944, 9.814, 1.364], [7.208, 5.569, 9.803], [1.867, 0.683, 4.416], [4.271, 3.207, 8.451], [9.522, 4.524, 4.957], [7.308, 10.359, 8.1], [9.316, 7.795, 0.235], [4.663, 6.394, 7.952], [2.565, 4.857, 0.132], [1.25, 2.041, 10.294], [9.873, 1.304, 2.395], [4.813, 0.729, 6.218]], "Mg": [[4.947, 7.442, 0.531], [8.957, 4.147, 1.9], [10.369, 10.101, 9.257], [7.93, 1.627, 4.705], [10.23, 4.961, 8.765], [5.695, 8.91, 3.624]], "O": [[7.226, 8.167, 1.014], [6.019, 10.123, 9.876], [6.009, 5.61, 3.734], [2.387, 3.436, 9.242], [0.422, 0.52, 5.807], [8.613, 0.138, 3.641], [8.308, 4.14, 8.721], [1.402, 3.242, 6.489], [5.343, 10.533, 4.504], [0.49, 10.171, 3.169], [5.386, 9.95, 7.508], [6.016, 7.12, 9.267], [9.979, 2.818, 0.906], [4.417, 3.47, 2.63], [9.074, 2.882, 3.529], [1.073, 0.806, 8.626], [5.173, 2.801, 6.496], [10.422, 3.013, 9.075], [7.046, 1.107, 6.455], [5.51, 7.021, 6.254], [8.166, 8.949, 7.033], [10.573, 8.293, 5.489], [2.6, 5.503, 2.104], [7.414, 3.684, 0.583], [3.629, 4.722, 7.309], [5.894, 4.719, 8.319], [8.572, 6.26, 5.841], [3.377, 4.803, 4.623], [8.926, 6.686, 9.003], [0.807, 4.757, 4.31], [4.599, 7.622, 2.646], [0.98, 2.151, 3.341], [8.586, 9.391, 9.844], [3.792, 1.315, 8.052], [0.08, 5.593, 6.899], [5.552, 1.78, 1.054], [8.271, 0.907, 0.921], [2.454, 7.215, 5.028], [0.467, 8.466, 8.044], [9.041, 2.922, 6.238], [2.961, 9.084, 8.206], [0.387, 0.479, 0.769], [2.99, 10.137, 5.728], [3.342, 8.792, 0.124], [6.034, 5.735, 1.009], [6.606, 2.084, 8.906], [4.487, 3.935, 10.384], [7.354, 7.896, 4.041], [2.509, 6.855, 7.478], [8.994, 0.981, 8.45], [2.872, 0.716, 0.051], [6.891, 4.472, 5.698], [9.429, 7.968, 2.266], [3.079, 0.131, 2.757], [5.913, 10.112, 2.1], [0.994, 5.903, 9.956], [6.283, 2.341, 3.873], [8.659, 5.902, 0.791], [1.91, 8.087, 2.431], [3.6, 6.421, 9.861], [8.644, 5.411, 3.373], [3.48, 2.056, 4.478], [2.016, 3.234, 1.228], [0.597, 8.626, 0.017]], "Ti": [[5.593, 3.536, 1.139], [2.992, 6.982, 3.221], [7.085, 10.069, 0.742], [6.825, 6.385, 5.231]]}}, "structure_relaxed_by_dft": {"cubic_cell_side_angstrom": 10.59, "positions_angstrom": {"Hf": [[8.559, 2.399, 9.972], [9.55, 8.993, 3.906], [1.902, 8.604, 6.416], [0.147, 1.909, 7.214], [5.192, 3.844, 4.632], [4.872, 1.158, 2.893], [7.19, 3.113, 7.255], [7.338, 6.58, 2.36], [1.996, 7.697, 9.413], [1.977, 5.189, 6.156], [9.487, 7.501, 7.142], [2.293, 3.714, 3.203], [4.044, 10.323, 9.3], [1.943, 9.828, 1.355], [7.202, 5.564, 9.801], [1.872, 0.698, 4.416], [4.268, 3.21, 8.449], [9.517, 4.522, 4.967], [7.305, 10.35, 8.112], [9.316, 7.794, 0.238], [4.658, 6.395, 7.952], [2.573, 4.869, 0.133], [1.257, 2.051, 10.29], [9.87, 1.308, 2.403], [4.807, 0.734, 6.221]], "Mg": [[4.946, 7.448, 0.524], [8.96, 4.156, 1.899], [10.371, 10.102, 9.26], [7.911, 1.608, 4.698], [10.228, 4.964, 8.76], [5.702, 8.909, 3.629]], "O": [[7.242, 8.168, 1.018], [6.022, 10.128, 9.89], [6.001, 5.595, 3.736], [2.39, 3.448, 9.243], [0.418, 0.503, 5.806], [8.612, 0.128, 3.626], [8.31, 4.137, 8.724], [1.396, 3.233, 6.466], [5.356, 10.535, 4.505], [0.5, 10.176, 3.171], [5.381, 9.953, 7.524], [6.021, 7.127, 9.26], [9.973, 2.82, 0.907], [4.402, 3.459, 2.635], [9.075, 2.879, 3.542], [1.073, 0.801, 8.626], [5.175, 2.803, 6.505], [10.428, 3.012, 9.07], [7.047, 1.101, 6.461], [5.508, 6.997, 6.247], [8.164, 8.944, 7.03], [10.579, 8.28, 5.491], [2.602, 5.512, 2.1], [7.409, 3.685, 0.582], [3.627, 4.722, 7.299], [5.885, 4.719, 8.33], [8.576, 6.257, 5.841], [3.371, 4.798, 4.624], [8.925, 6.689, 9.002], [0.798, 4.767, 4.301], [4.617, 7.619, 2.635], [0.985, 2.157, 3.336], [8.587, 9.395, 9.836], [3.798, 1.315, 8.06], [0.08, 5.587, 6.898], [5.548, 1.776, 1.059], [8.269, 0.909, 0.921], [2.465, 7.228, 5.022], [0.474, 8.463, 8.043], [9.047, 2.926, 6.254], [2.972, 9.075, 8.201], [0.388, 0.495, 0.776], [2.996, 10.149, 5.731], [3.347, 8.797, 0.119], [6.024, 5.741, 1.0], [6.61, 2.082, 8.917], [4.488, 3.933, 10.39], [7.358, 7.889, 4.037], [2.508, 6.855, 7.472], [8.986, 0.989, 8.453], [2.868, 0.718, 0.051], [6.897, 4.465, 5.703], [9.455, 7.975, 2.261], [3.076, 0.136, 2.763], [5.9, 10.106, 2.1], [0.995, 5.908, 9.955], [6.278, 2.344, 3.875], [8.647, 5.903, 0.797], [1.922, 8.093, 2.424], [3.606, 6.424, 9.854], [8.633, 5.408, 3.379], [3.501, 2.047, 4.496], [2.009, 3.245, 1.222], [0.599, 8.646, 0.012]], "Ti": [[5.587, 3.532, 1.15], [3.0, 6.992, 3.219], [7.088, 10.07, 0.759], [6.831, 6.374, 5.227]]}}, "run_times": ["melt and quench on the learned potential PET-MAD-S 1.6 (with VASP's single points, to correct its pressure), 6 runs (99 to 102 atoms): 3,311 to 8,862 s each on 4 vCPUs (AMD EPYC, Intel Xeon).", "r²SCAN+rVV10 relaxation in VASP, 6 runs (99 to 102 atoms): 427 to 1,052 s each on 16 vCPUs (AMD EPYC, Intel Xeon).", "r²SCAN response to a field in VASP, 4 runs (99 to 102 atoms): 798 to 1,708 s each on 16 vCPUs (AMD EPYC, Intel Xeon).", "r²SCAN+rVV10 force constants in VASP, 4 runs (99 to 102 atoms): 772 to 1,801 s each on 16 vCPUs (AMD EPYC).", "r²SCAN+rVV10 elastic constants in VASP, 6 runs (99 to 102 atoms): 971 to 6,017 s each on 16 vCPUs (AMD EPYC, Intel Xeon).", "HSE06 levels in VASP, 4 runs (99 to 102 atoms): 293 to 337 s each on 16 vCPUs (AMD EPYC).", "r²SCAN optical spectrum in VASP, 4 runs (99 to 102 atoms): 707 to 1,255 s each on 16 vCPUs (AMD EPYC, Intel Xeon)."]}